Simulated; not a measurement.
{"formula": "SrCu5Au7", "space_group": "Imm2", "property": "relaxed structure and formation energy", "method": {"name": "r²SCAN", "program": "dft", "known_error": "On alloys and other crystals with few anions or none in our tests, it missed measured formation enthalpies by 0.05 eV per atom and volumes by 1.5% on average. Its competing phases and elements may have used any of our builds. Put on one zero, their energies agreed within 0.13 meV per atom in nine of ten, but about one magnetic run in fifty ended in another state."}, "notes": ["A learned potential took the relaxation's first steps, and DFT finished it. No distortion of lower symmetry was looked for, except any that an order of spins or orbitals brings, so the crystal may be unstable against one.", "The values with spin–orbit coupling rest on a further run, with no atom moved. All the others leave it out.", "The hull is built from a list of measured and predicted phases of these elements, in the same method. Most of those were relaxed by a learned potential and then loosely by DFT, which in a few left the potential's cell as it was.", "In our tests the cohesive energies of 22 transition metals missed by 0.4 eV per atom on average, and a compound carries its elements' errors in proportion.", "The states at the Fermi level are averaged over about 0.1 eV.", "A label such as Cu1 counts that element's sites, in the structure's order.", "The formation energy is relative to fcc Sr (ferromagnetic in r²SCAN, unlike the real metal; the moments lower that metal by about 8 meV per Sr atom), fcc Cu and fcc Au.", "Our list of phases has no other structure of this formula, so none was compared."], "values": {"formation_energy_eV_per_atom": -0.22, "energy_above_hull_meV_per_atom": 26, "cohesive_energy_eV_per_atom": 3.7, "band_gap_eV": 0.0, "states_at_fermi_level_per_eV_per_atom": 0.26, "unenhanced_sommerfeld_coefficient_mJ_per_K2_per_mol_of_atoms": 0.6, "density_g_per_cm3": 13.79, "volume_Å3_per_atom": 16.53, "magnetic_order": "none", "formation_energy_with_spin_orbit_eV_per_atom": -0.222, "band_gap_with_spin_orbit_eV": 0.0, "states_at_fermi_level_with_spin_orbit_per_eV_per_atom": 0.26, "dimensions_of_bonding": 3, "is_polar": true, "nearest_neighbours_Å": {"Cu–Cu": 2.57, "Cu–Au": 2.6, "Sr–Au": 3.07}, "neighbours": {"Sr": "10 Au at 3.07 to 3.31 Å and 10 Cu (2 at 3.39, 4 at 3.45 and 4 at 3.47 Å)", "Cu1": "4 Cu at 2.57 Å, 6 Au (2 at 2.75, 2 at 2.77 and 2 at 2.83 Å) and 2 Sr at 3.39 Å [distorted icosahedron]", "Cu2": "3 Cu (1 at 2.57, 1 at 2.60 and 1 at 2.63 Å), 7 Au at 2.60 to 2.81 Å and 2 Sr at 3.45 and 3.47 Å [icosahedron]", "Au1": "4 Cu at 2.79 Å, 9 Au (5 at 2.84 to 2.94 and 4 at 3.30 Å) and 1 Sr at 3.12 Å", "Au2": "6 Cu (4 at 2.69 and 2 at 2.77 Å), 7 Au (1 at 2.89, 2 at 3.03 and 4 at 3.31 Å) and 1 Sr at 3.07 Å", "Au3": "4 Cu at 2.66 Å, 6 Au (4 at 2.84 and 2 at 2.90 Å) and 2 Sr at 3.31 Å [distorted icosahedron]", "Au4": "5 Cu (2 at 2.60, 2 at 2.69 and 1 at 2.83 Å), 5 Au at 2.84 to 3.03 Å and 2 Sr at 3.24 Å [distorted icosahedron]", "Au5": "5 Cu (2 at 2.70, 1 at 2.75 and 2 at 2.81 Å), 8 Au (4 at 2.82 to 2.90 and 4 at 3.30 to 3.31 Å) and 1 Sr at 3.11 Å"}, "lowest_mixture_of_other_formulas": [{"formula": "Cu3Au", "space_group": "Pm-3m", "share_of_atoms": 0.462, "formation_energy_eV_per_atom": -0.041, "structure_is_from": "the Materials Project"}, {"formula": "SrAu5", "space_group": "P6/mmm", "share_of_atoms": 0.462, "formation_energy_eV_per_atom": -0.482, "structure_is_from": "the Materials Project"}, {"formula": "CuAu", "space_group": "P4/mmm", "share_of_atoms": 0.077, "formation_energy_eV_per_atom": -0.055, "structure_is_from": "the Materials Project"}], "energy_above_that_mixture_meV_per_atom": 26}, "structure": {"cell": {"a": 5.231, "b": 9.048, "c": 9.079}, "sites": [["Sr", "2a", 0, 0, 0], ["Cu", "2b", 0, 0.5, 0.2622], ["Cu", "8e", 0.2486, 0.255, 0.2466], ["Au", "2a", 0, 0, 0.3437], ["Au", "2a", 0, 0, 0.6622], ["Au", "2b", 0, 0.5, 0.7227], ["Au", "4d", 0, 0.2885, 0.4922], ["Au", "4d", 0, 0.3441, 0.0019]], "relaxed_in": "r²SCAN", "before_relaxation": {"source": "a calculated one from the Alexandria database", "space_group": "Imm2", "cell": {"a": 5.271, "b": 9.182, "c": 9.205}, "sites": [["Sr", "2a", 0, 0, 0], ["Cu", "2b", 0, 0.5, 0.264], ["Cu", "8e", 0.2488, 0.2553, 0.2473], ["Au", "2a", 0, 0, 0.3449], ["Au", "2a", 0, 0, 0.6611], ["Au", "2b", 0, 0.5, 0.7227], ["Au", "4d", 0, 0.2886, 0.493], ["Au", "4d", 0, 0.3446, 0.0019]]}}, "notes_on_the_results": {"notes": ["No lower state came from starting with parallel spins."]}, "run_times": {"relaxation_and_ground_state": ["The learned potential PET-MAD, first guess at the structure, which DFT may not use (13 atoms): 13 s on 4 vCPUs (AMD EPYC).", "r²SCAN single point, 4 runs (13 atoms): from 18 s (160 k-points, light settings) to 67 s (160 k-points, spin-polarised, light settings) on 4 vCPUs, summing to 2.7 min.", "r²SCAN single point (13 atoms, 500 k-points): 33 s on 16 vCPUs (Intel Xeon).", "r²SCAN relaxation (13 atoms, 160 k-points, 5 steps): 19 s on 16 vCPUs (Intel Xeon).", "r²SCAN single point with band energies (13 atoms, 256 k-points, bands at 228 k-points): 36 s on 16 vCPUs (AMD EPYC).", "r²SCAN single point with density of states (13 atoms, 144 k-points, 1,152-point k-mesh for the density of states): 38 s on 16 vCPUs (AMD EPYC).", "r²SCAN+SOC single point with density of states (13 atoms, 144 k-points, 1,152-point k-mesh for the density of states): 3.0 min on 16 vCPUs (Intel Xeon).", "Together these used 93 vCPU-minutes."]}}